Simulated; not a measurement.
{"formula": "SrRu2O6", "space_group": "P-31m", "property": "barrier to an ion's migration", "of": {"ion": "Sr", "charge": 2, "mechanism": "interstitial", "path": "the easiest"}, "method": {"name": "HSE06 in a supercell, on paths from nudged elastic bands in the learned potential PET-OMat", "program": "The DFT code, with UPET 0.3.1 and ASE 3.30 for the paths", "known_error": "In our tests on 21 barriers of charged defects in insulators, nearly all of them vacancies, HSE06 missed the measured one by 0.16 eV on average and was too low in 17, where r²SCAN missed by 0.13 eV; none of those tests was on a magnet."}, "notes": ["The barrier is the least energy, above the lowest form of one isolated interstitial, at which the hops that were found join into an endless path. The energy to make the interstitial, its binding to other defects, and zero-point motion are left out.", "HSE06 samples the supercell's whole zone with one special k-point.", "The ions may move in turn, so at the saddle the one that moves farthest needn't be in the bottleneck.", "Fixed settings of the search for hops, unless a run says otherwise: BFGS relaxes the defect's forms to 0.015 eV/Å or for 150 steps, whichever comes first. A band starts with 5 to 9 images between its ends, and has springs of 1 eV/Å² and the improved tangent. FIRE moves it to 0.3 eV/Å or for 25 steps, and then, with its top image climbing and looser limits for the others, to 0.04 eV/Å or for 80 steps. A band that passes a resting place is split there. A top image that hasn't settled is then moved on its own, by BFGS. A hop is given up if its ends relax to other places, if over 0.12 eV/Å is left on its top image, or if an atom jumps over 2.2 Å between images. In a larger cell BFGS relaxes each form and saddle to 0.01 eV/Å or for 110 steps, with a saddle kept from moving along its band. Any band still running 120 minutes into the search is stopped, and so is any relaxation at 180 minutes.", "Fixed settings of DFT's correction of a hop: it takes up to 10 quasi-Newton steps, which start from the potential's force constants and move no atom over 0.2 Å. They end once the next is predicted to change the energy by under 0.02 eV, or 0.06 after the last that is allowed, and that change is added. A saddle whose first forces reach 0.15 eV/Å (rms) is also tested by a step off it, if any step is left. HSE06 takes its own such steps after the semilocal functional's, from that one's geometry and force constants wherever it has settled the cell.", "The remaining notes are on the crystal's structure and ground state.", "r²SCAN can choose the wrong magnetic order, or give one to a crystal that really has none."], "caution": "Some of these results are doubtful; see the notes after them.", "structure": {"cell": {"a": 5.216, "c": 5.255}, "sites": [["Sr", "1a", 0, 0, 0], ["Ru", "2d", "1/3", "2/3", 0.5], ["O", "6k", 0.379, 0, 0.2999]], "relaxed_in": "r²SCAN", "starting_structure": "a calculated one from the Materials Project"}, "values": {"barrier_eV": 1.05, "path_crosses_the_crystal": "in the ab plane", "hops_calculated_in_DFT": [{"between": "two like interstitial sites", "atoms_move_by_Å": [2.73, 2.73], "saddle_above_the_lowest_form_eV": 1.05}, {"between": "two like interstitial sites", "atoms_move_by_Å": [3.17, 3.15], "saddle_above_the_lowest_form_eV": 1.05}, {"between": "two like interstitial sites", "atoms_move_by_Å": [3.17, 3.15], "saddle_above_the_lowest_form_eV": 1.08}, {"between": "two like interstitial sites", "length_Å": 2.75, "direction": "along ⟨2 −1 0⟩", "saddle_above_the_lowest_form_eV": 1.09}], "neighbours_of_the_ion_that_moves_farthest": {"at_the_limiting_saddle": "4 O at 2.23 to 2.46 Å, 2 more O at 2.73 Å and 4 Ru at 3.22 to 3.52 Å", "nearest_other_atom_there": "Sr at 3.06 Å", "nearest_O_there_had_they_not_moved": "1.86 to 2.59 Å"}, "by_the_learned_potential_alone": {"barrier_without_size_correction_eV": 0.59, "energies_along_the_limiting_hop_without_size_correction_eV": [0.13, 0.16, 0.19, 0.04, 0.0, 0.29, 0.59, 0.21, 0.0, 0.05, 0.19, 0.16, 0.13], "limiting_hop_bows_by_Å": 0.0}}, "ground_state": {"method": "r²SCAN", "program": "dft", "energy_above_hull_meV_per_atom": 0, "magnetic_order": "antiferromagnetic"}, "notes_on_the_results": {"notes": ["The supercell has 54 atoms and repeats every 9.0 Å, with the crystal's lattice held. The interstitial is made by adding Sr²⁺, against a uniform background charge, so no polaron goes with it. The lattice is r²SCAN's, and HSE06's own could give another barrier. The potential has no notion of charge, so its own energies may be those of another charge.", "The potential's own values and the hops' lengths come from structures that the learned potential PET-OMat relaxed and DFT didn't. The potential was trained on PBE, and has no notion of charge.", "As the potential relaxes it in this supercell, without DFT, the interstitial is at (0.30, 0.60, 0.00), with 6 O at 2.34 to 2.46 Å and 2 Ru at 2.95 Å.", "As the potential relaxes it, the interstitial has equivalent places 0.5 Å apart, which the search counts as one. No saddle was sought for the step between them, so if the path needs that step, the barrier may be higher.", "The barrier isn't corrected for the strain between the defect and its periodic copies, which is often worth 0.1 eV. The potential's correction, from a cell of 324 atoms (15.7 Å), wasn't applied, since the potential is too far from HSE06 here. By a sum over point charges, the charge's interaction with its copies makes the barrier too high by about 1.1 eV divided by the static permittivity, which wasn't calculated.", "In the potential, and before any correction for the cell's size, the limiting hop has a resting place on the way, 0.59 eV below the saddle.", "For comparison, r²SCAN by the DFT code puts the limiting saddle 1.08 eV above the same form of the interstitial, in the same supercell, where HSE06 has 1.05.", "The supercell's net moment is 0.0 μB with the interstitial at rest, and 0.0 at the saddle. Each was started from one pattern of spins, and other states of the spins or orbitals, which weren't searched, could shift the barrier.", "On the interstitial as r²SCAN had relaxed it, HSE06 found forces of 0.28 eV/Å (rms), and took 1 step, which moved atoms by up to 0.07 Å. On the saddle as r²SCAN had relaxed it, HSE06 found forces of 0.26 eV/Å (rms), and took 1 step, which moved atoms by up to 0.05 Å.", "HSE06's barrier was sought only for the easiest path. In the semilocal functional, the easiest path takes 0.90 eV, and joining hops into one network in all three directions takes 3.14 eV, by a calculation that rests partly on structures which only the potential relaxed. As the potential relaxes it, the path of the 3.14 eV hop bows 3.0 Å, so there may be other ways between its ends, which weren't followed.", "To the potential this lattice is squeezed, with a mean pressure of 3.5 GPa, which can shift its own values. PET-OMat takes no spins as input, and learned mostly from parallel ones.", "In the supercell the potential has 0.59 eV for the saddle that limits its own easiest path, and on the same structures, with no atom moved, a second potential, MACE-MPA-0, has 0.56 eV.", "The search follows a limited number of forms and hops, and can miss a lower path. Of 8 candidate hops, all were followed to a saddle.", "The remaining notes are on the crystal's structure and ground state.", "Without a U, the gap in r²SCAN of a compound with moments on an open d shell can be several times too narrow.", "The ground state leaves out spin–orbit coupling, which is strong on Ru, and can change or remove the moments, and with them the order and any gap."]}, "run_times": {"this_property": ["PBEsol+U single point (18 atoms, 12 k-points, spin-polarised): 5 s on 4 vCPUs (AMD EPYC).", "HSE06 single point, 19 runs (spin-polarised): from 34 s (18 atoms, 12 k-points) to 3.8 min (55 atoms, 1 k-point, charged cell) on 16 vCPUs, summing to 51 min.", "r²SCAN single point, 36 runs (spin-polarised): from 6 s (18 atoms, 12 k-points) to 32 s (55 atoms, 1 k-point, charged cell) on 4 vCPUs (AMD EPYC), summing to 13 min.", "The learned potential PET-OMat, relaxations and nudged elastic bands for an interstitial's hops (55 atoms, at least 8 paths, minima and saddles relaxed again with 325 atoms): 33 min on 16 vCPUs (AMD EPYC).", "The learned potential PET-OMat, finite-difference Hessian to precondition DFT's steps, 5 runs (55 atoms): 33 to 44 s each on 4 vCPUs (AMD EPYC), summing to 3.2 min.", "Together these used 23 vCPU-hours."]}}